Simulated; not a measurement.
{"formula": "GeSe", "space_group": "P6_3mc", "property": "Raman spectrum", "method": {"name": "harmonic modes at Γ, from force constants by displacements in r²SCAN+rVV10, and Born charges and Raman tensors by perturbation theory in r²SCAN, with Placzek's formula for a powder's areas at 532 nm and 300 K, off resonance", "program": "The DFT code, with our own scripts for the modes, their symmetries and their areas", "known_error": "In our tests on 40 insulators, half of 110 measured Raman lines were met within 1.4%, and nine in ten within 7%."}, "notes": ["Strongest means of largest area. Widths aren't calculated, and a narrow line may stand taller.", "Only a few kinds of bond are examined in naming a mode's motion, so it may also stretch others.", "Polar modes are given at their transverse frequencies, with only the Raman area that is scattered within about 15 cm⁻¹ of those. Their longitudinal and oblique waves scatter at other frequencies, and are left out of the lines, the total and the shares.", "Stability away from Γ wasn't calculated."], "caution": "Some of these results are doubtful; see the notes after them.", "values": {"lines_allowed_by_symmetry": 10, "strongest_line_cm-1": null, "strongest_line_percent_of_area": null, "strongest_line_efficiency_1e-9_per_cm_per_sr": null, "total_efficiency_1e-9_per_cm_per_sr": null, "lines": [{"frequency_cm-1": 20, "symmetry": "E2", "area_percent_of_strongest": null, "kinetic_energy_and_motion": "Se 50%, Ge 50%"}, {"frequency_cm-1": 68, "symmetry": "E2", "area_percent_of_strongest": null, "kinetic_energy_and_motion": "Ge 58%, Se 42%"}, {"frequency_cm-1": 69, "symmetry": "E1", "area_percent_of_strongest": null, "kinetic_energy_and_motion": "Ge 59%, Se 41%"}, {"frequency_cm-1": 90, "symmetry": "A1", "area_percent_of_strongest": null, "kinetic_energy_and_motion": "Se 60%, Ge 40%"}, {"frequency_cm-1": 163, "symmetry": "E2", "area_percent_of_strongest": null, "kinetic_energy_and_motion": "Se 58%, Ge 42%; stretches Ge–Se"}, {"frequency_cm-1": 165, "symmetry": "E1", "area_percent_of_strongest": null, "kinetic_energy_and_motion": "Se 59%, Ge 41%; stretches Ge–Se"}, {"frequency_cm-1": 168, "symmetry": "E1", "area_percent_of_strongest": null, "kinetic_energy_and_motion": "Ge 52%, Se 48%; stretches Ge–Se"}, {"frequency_cm-1": 170, "symmetry": "E2", "area_percent_of_strongest": null, "kinetic_energy_and_motion": "Ge 50%, Se 50%; stretches Ge–Se"}, {"frequency_cm-1": 241, "symmetry": "A1", "area_percent_of_strongest": null, "kinetic_energy_and_motion": "Ge 52%, Se 48%; stretches Ge–Se"}, {"frequency_cm-1": 259, "symmetry": "A1", "area_percent_of_strongest": null, "kinetic_energy_and_motion": "Ge 60%, Se 40%; stretches Ge–Se"}], "optical_modes_by_where_symmetry_allows_them": {"Raman": "4E2", "Raman and infrared": "3A1 + 3E1", "neither Raman nor infrared": "4B1"}, "mean_electronic_permittivity": null}, "structure": {"cell": {"a": 3.753, "c": 15.551}, "sites": [["Ge", "2a", 0, 0, 0], ["Ge", "2b", "1/3", "2/3", 0.1247], ["Se", "2b", "1/3", "2/3", 0.414], ["Se", "2b", "1/3", "2/3", 0.7108]], "relaxed_in": "r²SCAN+rVV10", "starting_structure": "a calculated one from the Open Quantum Materials Database"}, "ground_state": {"method": "r²SCAN+rVV10", "program": "dft", "energy_above_hull_meV_per_atom": 0, "magnetic_order": "none"}, "notes_on_the_results": {"notes": ["Those differ slightly, which adds to the error of any difference between the runs, and can by itself fail a check.", "In r²SCAN+rVV10 the crystal has almost no gap, so any laser would be in resonance.", "In r²SCAN+rVV10 the gap is only 0.08 eV, under our limit of 0.1 eV, below which the response to a field may not be converged.", "In r²SCAN+rVV10 the least direct gap is only 0.29 eV, under our limit of 0.7 eV, below which a response of third order depends strongly on the gap, and may not be converged. So the lines' areas, the permittivity and any longitudinal frequency are unsettled, and nothing that rests on them counts as a value.", "Its lines under 50 cm⁻¹ aren't counted among the strongest, in the shares or in the efficiencies. They lie close to the laser's own line, and their areas go nearly as the inverse square of an unsure frequency. As calculated, and in percent of the strongest line above 50 cm⁻¹, the area is under 1 at 20 cm⁻¹.", "By the unsettled areas, the line of largest area above 50 cm⁻¹, at 68 cm⁻¹ and of symmetry E2, has an efficiency of 327195 × 10⁻⁹ per cm and steradian, and 46% of the area of all the transverse lines above 50 cm⁻¹. Together, they have 709270 × 10⁻⁹ per cm and steradian.", "For the three strongest lines above 50 cm⁻¹ by the unsettled areas, the sites with at least 15% of the kinetic energy are: Ge2 (30%), Ge1 (28%), Se2 (22%) and Se1 (21%) in the E2 line at 68 cm⁻¹; Se2 (33%), Ge2 (26%), Se1 (24%) and Ge1 (17%) in the E2 line at 163 cm⁻¹; Se2 (30%), Se1 (30%), Ge1 (20%) and Ge2 (20%) in the A1 line at 90 cm⁻¹. An element's sites are numbered in the structure's order.", "With a least direct gap of only 0.29 eV in r²SCAN+rVV10, the Raman strengths are rough, and in our test a gap of 1.2 eV gave ZnO the wrong strongest line. They grow fast as a gap narrows, so any error in the gap shows in them, and a laser of 2.33 eV that is near the real gap, or above it, gives other strengths, by resonance.", "The remaining notes are on the crystal's structure and ground state.", "In r²SCAN+rVV10, a gap as narrow as this crystal's is often half the real one, or less."]}, "run_times": {"this_property": ["r²SCAN+rVV10 finite-difference Γ-point phonons with their ground state (8 atoms, 676 k-points): 3.6 min on 16 vCPUs (Intel Xeon).", "r²SCAN+rVV10 finite-difference Γ-point phonons with their ground state (8 atoms, 300 k-points): 47 s on 16 vCPUs (AMD EPYC).", "r²SCAN DFPT permittivity and Born charges with their ground state (8 atoms, 300 k-points, further k-points of its own for the field's response): 61 s on 16 vCPUs (AMD EPYC).", "r²SCAN DFPT Raman tensors and χ⁽²⁾ with their ground state (8 atoms, 72 k-points, 432-point k-mesh for the density and further k-points of its own for the field's response): 44 min on 16 vCPUs (Intel Xeon).", "Together these used 13 vCPU-hours."]}}